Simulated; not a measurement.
{"material": "HfW₂ on CdS(0001)", "family": "metallic compounds on III–V and II–VI semiconductors", "design": {"semiconductor": "CdS", "face": "(0001)", "contact": "HfW2"}, "name": "HfW₂ on CdS(0001)", "semiconductor": "CdS", "semiconductor_face": "(0001)", "contact": "HfW2", "contact_structure": "relaxed from COD 1538989", "contact_space_group": "Fd-3m", "spin": "none, so any magnetic order is left out", "terminating_element": null, "segregated_element": null, "method": "Periodic cells of alternating semiconductor and contact, each with two interfaces and its own orientation of the contact, which takes the strain. The learned potential PET-MAD chose each cell's endings and arrangement. Our DFT code then relaxed all but the semiconductor's middle in r²SCAN (PAW, 480 eV). A barrier joins r²SCAN's Fermi level to the bulk's HSE06 band edges through the electrostatic potential in that middle, with spin–orbit coupling in the valence edge. It is the named face's, and the interface energy is the mean of that face's and the opposite one's. The interface energy is against the bulk semiconductor and the strained contact, whose strain energy is the learned potential's, at the chemical potentials given, which are in the middle of any range that is left free, and against the pure element for any added atoms. That with no reservoir has each cell at the potentials that favour it least, of those that the two crystals allow. A relaxation has settled once its forces are under 0.12 eV/Å and the next step promises under 0.03 eV, or once they are under 0.35 eV/Å and two steps have gained under 0.03 eV.", "check_against_measurements": {"summary": "This method failed its comparison with measurements on such contacts. Against 47 published barriers of cleanly laid contacts on III–V crystals, nearly all pure metals and two on an antimony-covered face, it was 0.30 eV off (root mean square), and 0.19 eV too low on average. The difference between two contacts on one crystal was 0.22 eV off, which is worse than the 0.17 eV of predicting none, though the difference between two semiconductors under one metal did beat that. These compounds, the ordered alloys and interface energies are unchecked. So these values are this method's, and aren't known to be a real contact's.", "properties": {}}, "notes": ["on this polar face the barrier is rough, as the potential's slope in the semiconductor's middle is followed in a straight line to the face", "every interface is clean and at 0 K; the search lets the outer 3 to 4 Å of each crystal mix, which for a reactive metal can take up most or all of the contact, as that may be only 11 Å thick", "the search is short and can miss the lowest arrangement, and the barriers have no image lowering or band bending", "the k-mesh is shifted to leave out the zone's centre, so states at a band's very edge aren't sampled; a negative barrier means that the Fermi level lies in the band, and its size is rough", "VASP supplied the band edges' small steps from the k-mesh to the true extrema, and the spin–orbit shift", "the search could add or remove outer atoms, so the element that meets the contact needn't be the one that usually ends this face", "the comparison with measurements above has no II–VI crystal; in a separate one, electron barriers on ZnS, ZnTe and CdTe were nearly 0.4 eV too low"], "caution": "Some of these results are doubtful; see the notes after them.", "electron_barrier_eV": -0.62, "hole_barrier_eV": 2.78, "hse06_band_gap_eV": 2.16, "interface_energy_J_per_m2": -0.21, "interface_energy_with_no_reservoir_J_per_m2": 0.54, "values_are": "means over the cells", "cells_without_a_result": 0, "barrier_standard_error_eV": 0.14, "barrier_standard_error_is": "from the 0.14 eV by which such a contact's cells usually scatter", "chemical_potentials_against_the_elements_eV": {"Cd": -0.81, "S": -0.81, "Hf": -0.25, "W": -0.12}, "cells": [{"contact_face": "(111)", "contact_strains_percent": [2.8, 2.8], "area_angstrom2": 105.4, "formula": "Cd48Hf33S58W52", "electron_barrier_eV": -0.62, "hole_barrier_eV": 2.78, "interface_energy_J_per_m2": -0.21, "rough_electron_barrier_at_the_opposite_face_eV": 0.22, "depth_of_the_deepest_atom_whose_bonding_differs_from_the_bulks_angstrom": 4.1, "k_mesh": [4, 4, 1], "largest_force_eV_per_angstrom": 0.044, "relaxation_settled": true, "thickest_mixed_layer_angstrom": 0.8, "contact_atoms": 85, "contact_atoms_over_3.6_angstrom_from_the_semiconductors": 60, "structure_from_the_learned_potential": {"lattice_angstrom": [[-2.085, 10.835, 0.0], [-8.341, -7.223, 0.0], [-0.297, 5.326, 40.028]], "species": ["W", "W", "W", "W", "W", "W", "W", "W", "W", "W", "W", "W", "Hf", "Hf", "Hf", "Hf", "W", "W", "W", "W", "Hf", "Hf", "Hf", "Hf", "S", "S", "S", "S", "S", "S", "S", "S", "Cd", "Cd", "Cd", "Cd", "Cd", "Cd", "S", "S", "S", "S", "S", "S", "S", "Cd", "Cd", "Cd", "Cd", "Cd", "Cd", "Cd", "S", "S", "S", "S", "S", "S", "S", "Cd", "Cd", "Cd", "Cd", "Cd", "Cd", "Cd", "S", "S", "S", "S", "S", "S", "S", "Cd", "Cd", "Cd", "Cd", "Cd", "Cd", "Cd", "S", "S", "S", "S", "S", "S", "S", "Cd", "Cd", "Cd", "Cd", "Cd", "Cd", "Cd", "S", "S", "S", "S", "S", "S", "S", "Cd", "Cd", "Cd", "Cd", "Cd", "Cd", "Cd", "S", "S", "S", "S", "S", "S", "S", "Cd", "Cd", "Cd", "Cd", "Cd", "Cd", "Cd", "Hf", "S", "S", "S", "S", "S", "S", "S", "S", "Hf", "Hf", "Hf", "Hf", "W", "W", "W", "W", "Hf", "Hf", "Hf", "Hf", "W", "W", "W", "W", "W", "W", "W", "W", "W", "W", "W", "W", "Hf", "Hf", "Hf", "Hf", "W", "W", "W", "W", "Hf", "Hf", "Hf", "Hf", "W", "W", "W", "W", "W", "W", "W", "W", "W", "W", "W", "W", "Hf", "Hf", "Hf", "Hf", "W", "W", "W", "W", "Hf", "Hf", "Hf", "Hf"], "cartesian_positions_angstrom": [[-4.708, 6.852, -16.216], [-8.883, 3.194, -16.212], [-7.29, -4.899, -16.201], [-4.18, 4.148, -16.187], [-1.05, 0.552, -16.184], [-3.117, -1.248, -16.178], [-8.341, 0.49, -16.179], [-5.21, -3.071, -16.176], [-6.259, 2.319, -16.174], [-7.824, -2.2, -16.156], [-2.112, 5.962, -16.164], [-3.651, 1.438, -16.113], [-6.846, 4.953, -14.649], [-1.577, 3.337, -14.592], [-2.64, 8.661, -14.593], [-5.716, -0.4, -14.435], [-7.812, -6.436, -14.074], [-3.497, -2.743, -14.044], [-4.752, 2.709, -14.007], [-8.933, -0.987, -13.996], [-7.873, 1.998, -13.709], [-6.708, -3.497, -13.691], [-3.908, 5.565, -13.666], [-2.484, 0.304, -13.6], [-6.566, 6.464, -12.57], [-8.598, -4.737, -12.533], [-4.162, -1.152, -12.456], [-9.613, 0.82, -12.449], [-7.157, -1.468, -12.426], [-5.909, 1.344, -12.405], [-8.269, 3.98, -12.328], [-1.916, 5.118, -12.32], [-2.953, 2.856, -11.652], [-3.924, 7.818, -11.59], [-5.633, 4.029, -11.45], [-0.39, -0.239, -11.42], [-3.151, 0.347, -10.636], [-8.342, -2.332, -10.3], [-4.217, 7.252, -9.115], [-2.061, 3.605, -9.057], [-6.231, 3.691, -8.997], [-6.403, -3.59, -9.016], [-8.389, -0.098, -8.923], [-10.361, 3.523, -8.924], [-4.152, 0.024, -8.466], [-8.251, 2.337, -8.083], [-6.354, 6.103, -8.092], [-2.193, 6.06, -8.031], [-8.353, -4.912, -8.022], [-4.191, 2.549, -8.003], [-6.313, -1.256, -7.991], [-1.982, -1.304, -7.98], [-8.341, -4.816, -5.5], [-2.085, 6.019, -5.5], [-6.256, -1.204, -5.5], [-8.341, 2.408, -5.5], [-2.085, -1.204, -5.5], [-4.17, 2.408, -5.5], [-6.256, 6.019, -5.5], [-6.256, -3.612, -4.666], [-8.341, 0.0, -4.666], [-4.17, 0.0, -4.666], [-6.256, 3.612, -4.666], [0.0, 0.0, -4.666], [-2.085, 3.612, -4.666], [-4.17, 7.223, -4.666], [-6.256, -3.612, -2.112], [-8.341, 0.0, -2.112], [-4.17, 0.0, -2.112], [-6.256, 3.612, -2.112], [0.0, 0.0, -2.112], [-2.085, 3.612, -2.112], [-4.17, 7.223, -2.112], [-8.341, -4.816, -1.277], [-2.085, 6.019, -1.277], [-6.256, -1.204, -1.277], [-8.341, 2.408, -1.277], [-2.085, -1.204, -1.277], [-4.17, 2.408, -1.277], [-6.256, 6.019, -1.277], [-8.341, -4.816, 1.277], [-2.085, 6.019, 1.277], [-6.256, -1.204, 1.277], [-8.341, 2.408, 1.277], [-2.085, -1.204, 1.277], [-4.17, 2.408, 1.277], [-6.256, 6.019, 1.277], [-6.256, -3.612, 2.112], [-8.341, 0.0, 2.112], [-4.17, 0.0, 2.112], [-6.256, 3.612, 2.112], [0.0, 0.0, 2.112], [-2.085, 3.612, 2.112], [-4.17, 7.223, 2.112], [-6.256, -3.612, 4.666], [-8.341, 0.0, 4.666], [-4.17, 0.0, 4.666], [-6.256, 3.612, 4.666], [0.0, 0.0, 4.666], [-2.085, 3.612, 4.666], [-4.17, 7.223, 4.666], [-8.341, -4.816, 5.5], [-2.085, 6.019, 5.5], [-6.256, -1.204, 5.5], [-8.341, 2.408, 5.5], [-2.085, -1.204, 5.5], [-4.17, 2.408, 5.5], [-6.256, 6.019, 5.5], [-4.133, 2.454, 8.032], [-1.933, 6.012, 8.052], [-8.365, 2.438, 8.065], [-6.29, 5.924, 8.103], [-6.318, -1.256, 8.111], [-8.304, -4.691, 8.117], [-2.139, -1.279, 8.2], [-4.359, 0.102, 8.774], [-4.125, 6.921, 8.721], [-8.305, -7.085, 8.718], [-6.257, 3.522, 8.915], [-2.087, 3.633, 8.929], [-8.304, 0.08, 8.971], [-6.152, -3.622, 9.149], [-2.288, -1.35, 10.81], [-4.54, -2.409, 11.16], [-3.5, 7.114, 11.322], [-3.296, 0.862, 11.305], [-2.22, 10.62, 11.366], [-5.875, 3.023, 11.406], [-2.552, 4.048, 11.437], [-7.985, 0.519, 11.493], [-6.565, -4.759, 11.6], [-1.832, 8.498, 12.721], [-0.64, 3.164, 12.738], [-6.207, 5.063, 12.749], [-4.966, -0.456, 12.738], [-3.942, 2.601, 12.932], [-5.038, 7.956, 13.072], [-9.174, 4.284, 13.126], [-8.094, -1.169, 13.182], [-2.93, 5.549, 13.577], [-7.084, 2.032, 13.581], [-1.843, 0.141, 13.596], [-6.016, -3.386, 13.72], [-2.395, 2.826, 15.156], [-4.986, 3.77, 15.153], [-4.468, 1.087, 15.158], [-6.56, -0.74, 15.192], [-9.176, 0.101, 15.204], [-5.508, 6.486, 15.213], [-3.424, 8.262, 15.22], [-8.101, -5.321, 15.23], [-9.674, 2.804, 15.234], [-3.94, -1.619, 15.227], [-7.581, 4.656, 15.242], [-8.665, -2.633, 15.251], [-6.034, -3.472, 16.868], [-1.864, 0.134, 16.824], [-7.073, 1.946, 16.825], [-2.914, 5.54, 16.822], [-1.864, 8.555, 17.372], [-6.027, 4.946, 17.364], [-0.838, 3.129, 17.368], [-4.99, -0.447, 17.355], [-9.162, 4.343, 17.908], [-4.993, 7.96, 17.904], [-8.126, -1.072, 17.897], [-3.954, 2.544, 17.88], [-2.39, 7.052, 19.534], [-6.555, 3.445, 19.534], [-1.348, 1.639, 19.524], [-5.516, -1.972, 19.528], [-8.641, 1.638, 19.531], [-4.473, 5.251, 19.532], [-7.599, -3.779, 19.536], [-3.432, -0.166, 19.52], [-2.909, 9.762, 19.532], [-7.075, 6.151, 19.54], [-1.871, 4.347, 19.526], [-6.036, 0.738, 19.519], [-9.162, 4.345, 21.163], [-4.992, 7.953, 21.17], [-8.124, -1.067, 21.15], [-3.957, 2.547, 21.15], [-2.919, 5.558, 21.705], [-7.078, 1.947, 21.693], [-1.865, 0.133, 21.685], [-6.034, -3.493, 21.692], [-1.871, 8.566, 22.228], [-6.029, 4.948, 22.26], [-0.831, 3.146, 22.216], [-4.994, -0.474, 22.2]]}, "structure_relaxed_in_r2scan": {"lattice_angstrom": [[-2.085, 10.835, 0.0], [-8.341, -7.223, 0.0], [-0.304, 5.323, 39.993]], "species": ["W", "W", "W", "W", "W", "W", "W", "W", "W", "W", "W", "W", "Hf", "Hf", "Hf", "Hf", "W", "W", "W", "W", "Hf", "Hf", "Hf", "Hf", "S", "S", "S", "S", "S", "S", "S", "S", "Cd", "Cd", "Cd", "Cd", "Cd", "Cd", "S", "S", "S", "S", "S", "S", "S", "Cd", "Cd", "Cd", "Cd", "Cd", "Cd", "Cd", "S", "S", "S", "S", "S", "S", "S", "Cd", "Cd", "Cd", "Cd", "Cd", "Cd", "Cd", "S", "S", "S", "S", "S", "S", "S", "Cd", "Cd", "Cd", "Cd", "Cd", "Cd", "Cd", "S", "S", "S", "S", "S", "S", "S", "Cd", "Cd", "Cd", "Cd", "Cd", "Cd", "Cd", "S", "S", "S", "S", "S", "S", "S", "Cd", "Cd", "Cd", "Cd", "Cd", "Cd", "Cd", "S", "S", "S", "S", "S", "S", "S", "Cd", "Cd", "Cd", "Cd", "Cd", "Cd", "Cd", "Hf", "S", "S", "S", "S", "S", "S", "S", "S", "Hf", "Hf", "Hf", "Hf", "W", "W", "W", "W", "Hf", "Hf", "Hf", "Hf", "W", "W", "W", "W", "W", "W", "W", "W", "W", "W", "W", "W", "Hf", "Hf", "Hf", "Hf", "W", "W", "W", "W", "Hf", "Hf", "Hf", "Hf", "W", "W", "W", "W", "W", "W", "W", "W", "W", "W", "W", "W", "Hf", "Hf", "Hf", "Hf", "W", "W", "W", "W", "Hf", "Hf", "Hf", "Hf"], "cartesian_positions_angstrom": [[-4.727, 6.864, -16.24], [-8.897, 3.203, -16.248], [-7.293, -4.889, -16.234], [-4.188, 4.143, -16.214], [-1.043, 0.545, -16.23], [-3.118, -1.247, -16.212], [-8.334, 0.497, -16.225], [-5.207, -3.054, -16.212], [-6.261, 2.332, -16.221], [-7.832, -2.198, -16.185], [-2.116, 5.969, -16.211], [-3.646, 1.448, -16.164], [-6.839, 4.976, -14.691], [-1.588, 3.321, -14.624], [-2.634, 8.66, -14.656], [-5.705, -0.392, -14.463], [-7.806, -6.442, -14.083], [-3.511, -2.742, -14.055], [-4.742, 2.691, -14.054], [-8.914, -0.982, -14.008], [-7.863, 2.006, -13.758], [-6.745, -3.487, -13.725], [-3.837, 5.594, -13.724], [-2.475, 0.262, -13.658], [-6.677, 6.485, -12.596], [-8.611, -4.738, -12.543], [-4.167, -1.13, -12.472], [-9.594, 0.835, -12.496], [-7.122, -1.454, -12.439], [-5.93, 1.338, -12.432], [-8.282, 3.94, -12.32], [-1.895, 5.127, -12.331], [-3.005, 2.871, -11.716], [-3.918, 7.812, -11.628], [-5.64, 4.074, -11.537], [-0.387, -0.25, -11.425], [-3.091, 0.355, -10.67], [-8.327, -2.409, -10.388], [-4.219, 7.258, -9.08], [-2.046, 3.62, -9.006], [-6.221, 3.692, -9.015], [-6.399, -3.593, -8.985], [-8.382, -0.118, -8.948], [-10.349, 3.514, -8.885], [-4.156, 0.026, -8.488], [-8.225, 2.316, -8.127], [-6.336, 6.095, -8.121], [-2.181, 6.061, -8.053], [-8.358, -4.918, -8.034], [-4.192, 2.544, -8.027], [-6.313, -1.248, -8.018], [-1.992, -1.289, -7.994], [-8.341, -4.816, -5.5], [-2.085, 6.019, -5.5], [-6.256, -1.204, -5.5], [-8.341, 2.408, -5.5], [-2.085, -1.204, -5.5], [-4.17, 2.408, -5.5], [-6.256, 6.019, -5.5], [-6.256, -3.612, -4.666], [-8.341, 0.0, -4.666], [-4.17, 0.0, -4.666], [-6.256, 3.612, -4.666], [0.0, 0.0, -4.666], [-2.085, 3.612, -4.666], [-4.17, 7.223, -4.666], [-6.256, -3.612, -2.112], [-8.341, 0.0, -2.112], [-4.17, 0.0, -2.112], [-6.256, 3.612, -2.112], [0.0, 0.0, -2.112], [-2.085, 3.612, -2.112], [-4.17, 7.223, -2.112], [-8.341, -4.816, -1.277], [-2.085, 6.019, -1.277], [-6.256, -1.204, -1.277], [-8.341, 2.408, -1.277], [-2.085, -1.204, -1.277], [-4.17, 2.408, -1.277], [-6.256, 6.019, -1.277], [-8.341, -4.816, 1.277], [-2.085, 6.019, 1.277], [-6.256, -1.204, 1.277], [-8.341, 2.408, 1.277], [-2.085, -1.204, 1.277], [-4.17, 2.408, 1.277], [-6.256, 6.019, 1.277], [-6.256, -3.612, 2.112], [-8.341, 0.0, 2.112], [-4.17, 0.0, 2.112], [-6.256, 3.612, 2.112], [0.0, 0.0, 2.112], [-2.085, 3.612, 2.112], [-4.17, 7.223, 2.112], [-6.256, -3.612, 4.666], [-8.341, 0.0, 4.666], [-4.17, 0.0, 4.666], [-6.256, 3.612, 4.666], [0.0, 0.0, 4.666], [-2.085, 3.612, 4.666], [-4.17, 7.223, 4.666], [-8.341, -4.816, 5.5], [-2.085, 6.019, 5.5], [-6.256, -1.204, 5.5], [-8.341, 2.408, 5.5], [-2.085, -1.204, 5.5], [-4.17, 2.408, 5.5], [-6.256, 6.019, 5.5], [-4.111, 2.457, 8.008], [-1.946, 6.016, 8.04], [-8.33, 2.427, 8.057], [-6.288, 5.944, 8.077], [-6.311, -1.24, 8.082], [-8.272, -4.69, 8.097], [-2.089, -1.244, 8.176], [-4.336, 0.091, 8.792], [-4.133, 6.97, 8.752], [-8.259, -7.088, 8.747], [-6.222, 3.547, 8.924], [-2.057, 3.624, 8.956], [-8.305, 0.065, 9.0], [-6.14, -3.59, 9.201], [-2.282, -1.359, 10.811], [-4.538, -2.407, 11.1], [-3.475, 7.133, 11.32], [-3.372, 0.839, 11.275], [-2.225, 10.597, 11.359], [-5.872, 3.089, 11.41], [-2.524, 4.058, 11.443], [-7.85, 0.497, 11.527], [-6.628, -4.706, 11.636], [-1.796, 8.484, 12.717], [-0.683, 3.116, 12.764], [-6.173, 5.067, 12.792], [-5.023, -0.495, 12.725], [-3.92, 2.586, 12.923], [-5.063, 7.951, 13.06], [-9.186, 4.295, 13.134], [-8.12, -1.191, 13.203], [-2.959, 5.56, 13.64], [-7.058, 2.018, 13.641], [-1.86, 0.136, 13.637], [-6.034, -3.413, 13.779], [-2.413, 2.827, 15.178], [-4.994, 3.776, 15.177], [-4.485, 1.077, 15.156], [-6.585, -0.757, 15.217], [-9.187, 0.093, 15.222], [-5.519, 6.498, 15.236], [-3.434, 8.264, 15.224], [-8.12, -5.322, 15.254], [-9.685, 2.8, 15.235], [-3.945, -1.627, 15.223], [-7.61, 4.649, 15.257], [-8.68, -2.619, 15.27], [-6.043, -3.478, 16.866], [-1.883, 0.139, 16.806], [-7.078, 1.939, 16.817], [-2.932, 5.55, 16.817], [-1.876, 8.56, 17.362], [-6.037, 4.947, 17.364], [-0.852, 3.132, 17.365], [-5.003, -0.44, 17.345], [-9.173, 4.346, 17.897], [-5.005, 7.963, 17.891], [-8.13, -1.06, 17.894], [-3.966, 2.54, 17.868], [-2.397, 7.061, 19.503], [-6.565, 3.451, 19.497], [-1.363, 1.638, 19.498], [-5.523, -1.965, 19.492], [-8.653, 1.641, 19.498], [-4.482, 5.25, 19.505], [-7.618, -3.774, 19.5], [-3.443, -0.159, 19.49], [-2.918, 9.765, 19.497], [-7.084, 6.156, 19.503], [-1.882, 4.351, 19.495], [-6.046, 0.746, 19.49], [-9.172, 4.35, 21.106], [-4.998, 7.956, 21.119], [-8.135, -1.057, 21.092], [-3.965, 2.546, 21.092], [-2.926, 5.57, 21.642], [-7.084, 1.956, 21.634], [-1.879, 0.13, 21.628], [-6.038, -3.484, 21.624], [-1.879, 8.568, 22.178], [-6.037, 4.95, 22.201], [-0.838, 3.14, 22.151], [-5.003, -0.469, 22.146]]}}], "notes_on_the_results": {"notes": ["in cell 1 the two interfaces together are rich in the semiconductor's anions, as the search could choose among a face's endings and add atoms; a real contact with fewer to draw on could have another barrier", "at electron barriers under 0.18 eV the Fermi level is inside r²SCAN's own conduction band, whose electrons may hold the barrier up", "a negative interface energy may mean that the two crystals gain by reacting, or may come from where a free chemical potential was put in its range. The barrier is that of the arrangements found, and another search could give a different one", "the search could add or remove atoms at the chemical potentials given, as if from a reservoir, and the interface energy includes what that gained; had the two crystals been their only source, with pure elements left over, the same cells would give 0.54 J/m², or less if those elements reacted in turn", "the calculated gap is 0.2 to 0.4 eV narrower than the measured one"]}, "run_times": ["structure search with the learned potential PET-MAD (191 atoms): 691 s on 16 vCPUs (Intel Xeon).", "r²SCAN relaxation in our DFT code (191 atoms): 902 s on 16 vCPUs (Intel Xeon).", "r²SCAN single point in our DFT code (191 atoms): 1,250 s on 60 vCPUs (Intel Xeon)."]}